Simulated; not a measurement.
{"formula": "BaSr2CaAg", "space_group": "P4/mmm", "property": "plasma frequency and Fermi velocity", "method": {"name": "r²SCAN", "program": "The DFT code and BoltzTraP2 26.3.1", "known_error": "In our tests on 28 metals, its plasma frequencies missed the measured ones by 13% in the median and were mostly too high, most of all in the magnets Fe and FeSn, at 1.7 and 2.6 times the measured."}, "notes": ["BoltzTraP2 interpolated the bands from 231 irreducible k-points. The sums over the Fermi surface are at 300 K, without spin–orbit coupling. The plasma frequency is Drude's, unscreened. All electrons are taken to have one mean free path λ, which isn't calculated. Correlations that make electrons heavier are left out.", "These are the figures of the magnetic order that is given, and can change much with that order."], "caution": "The crystal's structure or ground state is in some doubt; see the notes after the results.", "structure": {"cell": {"a": 6.3, "c": 6.074}, "sites": [["Ba", "1a", 0, 0, 0], ["Sr", "2e", 0, 0.5, 0.5], ["Ca", "1c", 0.5, 0.5, 0], ["Ag", "1d", 0.5, 0.5, 0.5]], "relaxed_in": "r²SCAN", "starting_structure": "a calculated one from the Alexandria database"}, "values": {"plasma_frequency_eV": 2.63, "rms_fermi_velocity_1e5_m_per_s": 4.14, "resistivity_times_mean_free_path_1e-16_ohm_m2": 31.6, "lowest_plasma_frequency_eV": 2.61, "highest_plasma_frequency_eV": 2.65, "resistivity_times_mean_free_path_along_best_axis_1e-16_ohm_m2": 31.5, "resistivity_times_mean_free_path_along_worst_axis_1e-16_ohm_m2": 31.6, "spin_polarisation_of_current_percent": 13}, "ground_state": {"method": "r²SCAN", "program": "dft", "energy_above_hull_meV_per_atom": 45, "magnetic_order": "ferromagnetic"}, "notes_on_the_results": {"notes": ["The plasma frequency is 2.61 eV in the ab plane and 2.65 along c, with a root mean square of 2.63.", "The resistivity times λ is 31.6 × 10⁻¹⁶ Ω m² in the ab plane and 31.5 along c, with a harmonic mean of 31.6.", "The mean plasma frequency is 1.97 eV for the spin of the positive moments and 1.74 eV for the spin of the negative moments, which add in squares. In these sums the two spins have 0.36 and 0.38 states per eV and atom, with root-mean-square velocities of 4.46 and 3.81 × 10⁵ m/s. With one relaxation time, the current's spin polarisation is 13%, in favour of the spin of the positive moments.", "The remaining notes are on the crystal's structure and ground state.", "DFT often gives a metal weak moments that the real one lacks, so this one's may not be real."]}, "run_times": {"this_property": ["r²SCAN single point with band energies (5 atoms, 360 k-points, bands at 45 k-points, spin-polarised): 35 s on 4 vCPUs (AMD EPYC).", "r²SCAN single point with band energies, 4 runs (5 atoms, 360 k-points, spin-polarised): from 11 s (bands at 100 k-points) to 26 s (bands at 320 k-points) on 16 vCPUs (AMD EPYC), summing to 87 s.", "BoltzTraP2, band interpolation and Boltzmann transport, 3 runs (5 atoms, 11 bands): from 4 s (45 irreducible k-points) to 4 s (231 irreducible k-points) on 4 vCPUs (Intel Xeon), summing to 12 s.", "Together these used 26 vCPU-minutes."]}}